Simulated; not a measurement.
{"material": "amorphous Al₂O₃ on In₂AsP", "family": "amorphous insulators on silicon, germanium and other cubic channels", "design": {"channel": "In2AsP", "host": "Al", "guest": null, "share": 0.4, "nitrogen": 0}, "what": "one periodic stack of amorphous Al₂O₃ and In₂AsP(001), with two interfaces", "formula": "Al70In48As20O117P20", "method": "A stack is periodic, with two abrupt interfaces on In₂AsP(001), and has no native oxide, interlayer, hydrogen or fixed charge. Both of the channel's faces end in In. The insulator has just enough extra anions to take the electrons of the faces' cut bonds. The channel is an unstrained, ordered cell of eight atoms, and not a random alloy. The insulator was melted and quenched between the faces by the learned potential PET-MAD, with every mass set to 25 u, under restraints that keep the channel whole, its back bonds free of anions, the anions apart and the film unpolarised. Then r²SCAN relaxed it for up to about eight steps at one k-point, with the channel's inner planes held, and lined up the two sides by the potentials at their atoms. The insulator's edges are medians over 6 cells of the glass alone, which PET-MAD quenched and r²SCAN relaxed. They are from PBE0 with 1/ε∞ of exact exchange, in one snapshot of PET-MAD's zero-point and 300 K vibrations. The channel's edges are HSE06's at r²SCAN's lattice, with the valence edge raised as spin–orbit coupling raises r²SCAN's. The code is our DFT code, but for the channel's lattice and spin–orbit shift and the glass's ε∞, which are VASP's.", "check_against_measurements": {"summary": "This method failed its check, against internal photoemission from one group on 12 channels and photoemission from seven groups on silicon. Between channels, a change in the insulator's conduction edge over the channel's valence edge was 0.68 eV off (root mean square), where 0.5 was allowed and predicting no change gives 0.70. A change of insulator was 0.69 eV off for electrons, against 0.64, and 0.87 for holes, against 0.92. Without silica, both were about twice as far off as predicting no change. Against internal photoemission, the conduction edges of insulators other than silica lay 0.5 eV too low on silicon, on average, and 0.5 eV too high on germanium. Barriers for holes were 0.7 eV too high on average, and Al₂O₃'s and HfO₂'s on silicon 0.9 to 2.3 eV too high. Nine of the alloy channels weren't compared, SiGe among them. The channel's gap, which the barrier for electrons subtracts, is unchecked, as are the density, the permittivity and the bonds.", "properties": {}}, "caveats": ["The potential feels no long-range field, and it sets where the ions near the interface end up, and so the interface's dipole. Melting eight pairs again in r²SCAN moved their mean barriers by up to 0.7 eV, and the standard errors leave that out.", "A stack has a gap if r²SCAN gives it over 0.3 eV at its one k-point. The others are averaged in, and the mean is unsound if they are the majority.", "By our own rule, a cell is partly crystallised if its cations' strongest Bragg peak is over half a perfect crystal's. Glassy ones have 0.15 to 0.4 of it, and some lie between.", "The hybrid's gaps of these glasses can miss those of real films by about 2 eV either way. Silica's is 9.9 eV against a measured 8.9 (Afanas'ev and Stesmans, 2000)."], "this_stack": {"electron_barrier_ev": 3.21, "hole_barrier_ev": 3.297, "r2scan_gap_at_one_k_point_ev": 1.478}, "mean_of_all_stacks": {"electron_barrier_ev": 3.245, "hole_barrier_ev": 3.261, "percent_with_a_gap": 100.0}, "partly_crystallised": false, "strongest_bragg_peak_of_the_cations": 0.178, "mean_atom_of_the_channel_faces": {"bonds_to_insulator_anions": 2.438, "bonds_to_insulator_cations": 0.5, "bonds_along_the_face": 0.0, "share_with_under_four_bonds": 0.0}, "largest_force_left_ev_angstrom": 0.111, "quench_ps": 13.8, "structure_from_learned_potential": {"lattice_angstrom": [[12.012, 0.0, 0.0], [0.0, 12.012, 0.0], [0.0, 0.0, 32.99]], "sites_fractional": [["In", 0.0129, 0.9869, 0.4415], ["In", 0.2185, 0.2228, 0.4504], ["In", 0.0104, 0.5184, 0.4626], ["In", 0.2669, 0.7323, 0.4634], ["In", 0.5407, 0.0415, 0.4545], ["In", 0.7933, 0.2584, 0.4688], ["In", 0.5537, 0.5251, 0.4525], ["In", 0.7828, 0.7676, 0.449], ["P", 0.1209, 0.3815, 0.4135], ["As", 0.3811, 0.1308, 0.4091], ["P", 0.1427, 0.8555, 0.4077], ["As", 0.3895, 0.6205, 0.412], ["P", 0.6458, 0.3674, 0.4138], ["As", 0.8811, 0.1341, 0.4098], ["P", 0.6316, 0.8835, 0.4128], ["As", 0.8926, 0.6253, 0.4052], ["In", 0.0069, 0.2561, 0.3637], ["In", 0.25, 0.9978, 0.365], ["In", 0.0121, 0.7554, 0.3613], ["In", 0.2495, 0.501, 0.366], ["In", 0.5118, 0.261, 0.3653], ["In", 0.7494, 0.007, 0.3646], ["In", 0.5074, 0.7557, 0.3655], ["In", 0.7489, 0.5001, 0.3649], ["P", 0.125, 0.125, 0.3186], ["As", 0.375, 0.375, 0.3186], ["P", 0.125, 0.625, 0.3186], ["As", 0.375, 0.875, 0.3186], ["P", 0.625, 0.125, 0.3186], ["As", 0.875, 0.375, 0.3186], ["P", 0.625, 0.625, 0.3186], ["As", 0.875, 0.875, 0.3186], ["In", 0.004, 0.0, 0.2731], ["In", 0.246, 0.25, 0.2731], ["In", 0.004, 0.5, 0.2731], ["In", 0.246, 0.75, 0.2731], ["In", 0.504, 0.0, 0.2731], ["In", 0.746, 0.25, 0.2731], ["In", 0.504, 0.5, 0.2731], ["In", 0.746, 0.75, 0.2731], ["P", 0.125, 0.375, 0.2276], ["As", 0.375, 0.125, 0.2276], ["P", 0.125, 0.875, 0.2276], ["As", 0.375, 0.625, 0.2276], ["P", 0.625, 0.375, 0.2276], ["As", 0.875, 0.125, 0.2276], ["P", 0.625, 0.875, 0.2276], ["As", 0.875, 0.625, 0.2276], ["In", 0.004, 0.25, 0.1821], ["In", 0.246, 0.0, 0.1821], ["In", 0.004, 0.75, 0.1821], ["In", 0.246, 0.5, 0.1821], ["In", 0.504, 0.25, 0.1821], ["In", 0.746, 0.0, 0.1821], ["In", 0.504, 0.75, 0.1821], ["In", 0.746, 0.5, 0.1821], ["P", 0.125, 0.125, 0.1365], ["As", 0.375, 0.375, 0.1365], ["P", 0.125, 0.625, 0.1365], ["As", 0.375, 0.875, 0.1365], ["P", 0.625, 0.125, 0.1365], ["As", 0.875, 0.375, 0.1365], ["P", 0.625, 0.625, 0.1365], ["As", 0.875, 0.875, 0.1365], ["In", 0.0, 0.0067, 0.092], ["In", 0.2479, 0.248, 0.0894], ["In", 0.9995, 0.5073, 0.0921], ["In", 0.2504, 0.748, 0.0924], ["In", 0.4952, 0.009, 0.0905], ["In", 0.7559, 0.2411, 0.0922], ["In", 0.508, 0.4985, 0.0932], ["In", 0.7435, 0.7519, 0.091], ["P", 0.1201, 0.3819, 0.0475], ["As", 0.367, 0.1223, 0.0411], ["P", 0.1168, 0.8691, 0.0528], ["As", 0.386, 0.6251, 0.0461], ["P", 0.6399, 0.3788, 0.0514], ["As", 0.8921, 0.1381, 0.041], ["P", 0.6175, 0.8767, 0.0458], ["As", 0.8863, 0.6453, 0.0443], ["In", 0.0273, 0.2731, 0.9886], ["In", 0.2004, 0.985, 0.9989], ["In", 0.0021, 0.7801, 0.9926], ["In", 0.2187, 0.5292, 0.0088], ["In", 0.5117, 0.2615, 0.009], ["In", 0.7317, 0.0226, 0.0098], ["In", 0.5023, 0.7547, 0.997], ["In", 0.7849, 0.4831, 0.0104], ["O", 0.5184, 0.3643, 0.9565], ["Al", 0.1729, 0.0154, 0.7535], ["O", 0.8274, 0.2859, 0.7751], ["O", 0.5221, 0.9488, 0.7765], ["O", 0.4989, 0.3371, 0.6642], ["O", 0.1709, 0.3299, 0.9435], ["O", 0.8655, 0.1745, 0.6128], ["Al", 0.2202, 0.1919, 0.9409], ["O", 0.9729, 0.6501, 0.6739], ["Al", 0.1864, 0.6368, 0.8587], ["Al", 0.1526, 0.3465, 0.5465], ["O", 0.2479, 0.0328, 0.5456], ["Al", 0.4431, 0.0765, 0.9083], ["Al", 0.5739, 0.064, 0.6137], ["O", 0.9073, 0.8655, 0.8274], ["Al", 0.537, 0.4562, 0.6359], ["Al", 0.2157, 0.7226, 0.6119], ["O", 0.5649, 0.4, 0.8858], ["Al", 0.4216, 0.712, 0.8454], ["Al", 0.0086, 0.6701, 0.5443], ["O", 0.7516, 0.3025, 0.6796], ["O", 0.1506, 0.5455, 0.7268], ["Al", 0.6504, 0.421, 0.9292], ["Al", 0.2482, 0.4698, 0.7516], ["O", 0.3871, 0.7676, 0.739], ["Al", 0.5319, 0.0518, 0.735], ["O", 0.3771, 0.8556, 0.6606], ["O", 0.0938, 0.3065, 0.8538], ["O", 0.9275, 0.4812, 0.8278], ["O", 0.9512, 0.2439, 0.9219], ["O", 0.1416, 0.9369, 0.8588], ["Al", 0.9036, 0.9198, 0.5272], ["O", 0.3454, 0.6733, 0.52], ["O", 0.631, 0.1641, 0.7369], ["O", 0.8214, 0.6614, 0.8146], ["O", 0.8531, 0.7956, 0.9523], ["Al", 0.6602, 0.657, 0.7977], ["O", 0.896, 0.8901, 0.4749], ["O", 0.2301, 0.4423, 0.805], ["O", 0.917, 0.6223, 0.5055], ["Al", 0.2951, 0.0133, 0.6812], ["O", 0.2739, 0.4477, 0.5462], ["O", 0.5075, 0.6616, 0.8074], ["O", 0.3324, 0.596, 0.8503], ["Al", 0.2275, 0.4355, 0.9144], ["Al", 0.3457, 0.4505, 0.8376], ["O", 0.704, 0.546, 0.9563], ["Al", 0.9578, 0.6244, 0.7925], ["Al", 0.5193, 0.8882, 0.6726], ["O", 0.0591, 0.921, 0.9616], ["Al", 0.1428, 0.123, 0.5287], ["Al", 0.7935, 0.5436, 0.5033], ["O", 0.1428, 0.6142, 0.4936], ["Al", 0.9305, 0.87, 0.773], ["Al", 0.3713, 0.8745, 0.9178], ["O", 0.5835, 0.7444, 0.6641], ["O", 0.6247, 0.7579, 0.9494], ["Al", 0.4802, 0.1439, 0.5501], ["Al", 0.0513, 0.8995, 0.5868], ["Al", 0.7872, 0.1569, 0.6553], ["O", 0.954, 0.7347, 0.7556], ["Al", 0.7808, 0.4381, 0.6634], ["Al", 0.0051, 0.9767, 0.839], ["Al", 0.2469, 0.685, 0.9447], ["O", 0.1586, 0.1507, 0.987], ["Al", 0.3039, 0.9789, 0.5946], ["O", 0.2587, 0.9579, 0.9383], ["O", 0.678, 0.5205, 0.8245], ["O", 0.7727, 0.9576, 0.5418], ["Al", 0.2748, 0.9421, 0.8379], ["Al", 0.0124, 0.4948, 0.6035], ["O", 0.8233, 0.0449, 0.685], ["O", 0.9344, 0.6186, 0.5876], ["O", 0.0749, 0.2204, 0.5629], ["Al", 0.5972, 0.4017, 0.8345], ["O", 0.9654, 0.862, 0.6254], ["O", 0.1095, 0.0947, 0.477], ["Al", 0.0865, 0.4457, 0.8306], ["O", 0.7647, 0.5626, 0.6946], ["O", 0.1902, 0.8626, 0.5968], ["O", 0.6224, 0.1222, 0.567], ["O", 0.2146, 0.2542, 0.5116], ["Al", 0.4609, 0.3069, 0.911], ["Al", 0.4452, 0.4244, 0.7098], ["O", 0.4262, 0.1714, 0.7631], ["O", 0.6119, 0.134, 0.987], ["O", 0.4766, 0.7854, 0.8864], ["O", 0.3851, 0.5329, 0.7448], ["O", 0.3636, 0.19, 0.9286], ["O", 0.845, 0.1814, 0.5273], ["Al", 0.5115, 0.2829, 0.7768], ["O", 0.6771, 0.4942, 0.6292], ["O", 0.1825, 0.1685, 0.7821], ["O", 0.622, 0.9358, 0.7094], ["O", 0.2315, 0.1096, 0.7152], ["O", 0.4932, 0.4774, 0.5866], ["O", 0.3415, 0.6654, 0.5993], ["O", 0.2214, 0.9086, 0.7158], ["O", 0.669, 0.1315, 0.4833], ["O", 0.3891, 0.8801, 0.5616], ["Al", 0.7227, 0.1891, 0.7822], ["Al", 0.9393, 0.1612, 0.5692], ["O", 0.2172, 0.7366, 0.8963], ["Al", 0.4186, 0.4129, 0.545], ["Al", 0.8567, 0.3491, 0.9281], ["Al", 0.7697, 0.9232, 0.7034], ["O", 0.764, 0.709, 0.6152], ["Al", 0.8428, 0.9273, 0.9217], ["O", 0.7254, 0.2913, 0.9405], ["Al", 0.6691, 0.1554, 0.9386], ["Al", 0.0742, 0.2309, 0.8065], ["O", 0.8791, 0.4555, 0.6253], ["O", 0.3425, 0.8145, 0.8214], ["O", 0.9072, 0.534, 0.7523], ["Al", 0.6097, 0.2593, 0.6918], ["Al", 0.3492, 0.9551, 0.5173], ["Al", 0.1103, 0.5888, 0.679], ["O", 0.1383, 0.6544, 0.5717], ["O", 0.7864, 0.6667, 0.8865], ["Al", 0.4109, 0.7375, 0.5627], ["O", 0.502, 0.954, 0.9316], ["O", 0.2436, 0.0441, 0.6351], ["Al", 0.4641, 0.6491, 0.7556], ["O", 0.3432, 0.3806, 0.8859], ["O", 0.3643, 0.7698, 0.9577], ["O", 0.9058, 0.4017, 0.9749], ["O", 0.045, 0.9645, 0.779], ["O", 0.3133, 0.3481, 0.7291], ["O", 0.961, 0.9712, 0.8941], ["O", 0.8501, 0.4208, 0.4824], ["O", 0.2017, 0.7038, 0.6664], ["O", 0.6331, 0.1477, 0.6525], ["O", 0.5113, 0.5383, 0.6807], ["O", 0.9989, 0.1274, 0.8363], ["O", 0.1155, 0.4983, 0.6389], ["O", 0.4566, 0.0518, 0.5092], ["Al", 0.7262, 0.0908, 0.5314], ["Al", 0.8928, 0.7522, 0.6431], ["Al", 0.2897, 0.2089, 0.7466], ["O", 0.6922, 0.6226, 0.4763], ["O", 0.0022, 0.021, 0.5551], ["O", 0.3695, 0.9891, 0.8743], ["O", 0.7908, 0.44, 0.8939], ["Al", 0.0346, 0.1985, 0.8828], ["O", 0.4415, 0.0238, 0.6948], ["Al", 0.5806, 0.5632, 0.5542], ["Al", 0.5939, 0.8517, 0.9096], ["Al", 0.7958, 0.5658, 0.599], ["O", 0.8184, 0.7852, 0.6901], ["O", 0.7976, 0.9079, 0.7563], ["Al", 0.6745, 0.932, 0.7876], ["O", 0.6735, 0.8028, 0.8156], ["O", 0.7152, 0.0604, 0.8052], ["O", 0.14, 0.6743, 0.9814], ["O", 0.3262, 0.887, 0.4735], ["O", 0.2868, 0.9815, 0.7868], ["Al", 0.2884, 0.7917, 0.6952], ["Al", 0.8802, 0.6527, 0.7154], ["Al", 0.906, 0.4033, 0.7774], ["O", 0.4437, 0.2766, 0.5416], ["O", 0.5588, 0.7042, 0.5719], ["Al", 0.6299, 0.6268, 0.6913], ["O", 0.9953, 0.8158, 0.5452], ["O", 0.0511, 0.4449, 0.5553], ["O", 0.6115, 0.6523, 0.7448], ["Al", 0.6316, 0.7751, 0.6138], ["Al", 0.1121, 0.9687, 0.9136], ["O", 0.2783, 0.5394, 0.9475], ["O", 0.7638, 0.0375, 0.9441], ["O", 0.1428, 0.5059, 0.8793], ["O", 0.0871, 0.6225, 0.8195], ["Al", 0.3904, 0.8805, 0.7751], ["Al", 0.8068, 0.5415, 0.8543], ["Al", 0.7506, 0.6849, 0.9385], ["O", 0.0437, 0.3589, 0.7828], ["O", 0.5565, 0.3591, 0.7348], ["Al", 0.793, 0.7849, 0.8485], ["O", 0.7305, 0.8766, 0.8888], ["O", 0.5085, 0.4995, 0.5133], ["O", 0.5549, 0.1719, 0.9034], ["O", 0.435, 0.0739, 0.5954], ["O", 0.594, 0.9188, 0.6241], ["Al", 0.2332, 0.5893, 0.538], ["O", 0.1372, 0.1178, 0.9062], ["O", 0.6264, 0.2739, 0.8109], ["O", 0.4605, 0.3941, 0.812], ["O", 0.7264, 0.5382, 0.5519]]}, "structure_after_r2scan": {"lattice_angstrom": [[12.012, 0.0, 0.0], [0.0, 12.012, 0.0], [0.0, 0.0, 32.99]], "sites_fractional": [["In", 0.0039, 0.9833, 0.4394], ["In", 0.2109, 0.2152, 0.4506], ["In", 0.9956, 0.5087, 0.4637], ["In", 0.2446, 0.7265, 0.4636], ["In", 0.5322, 0.0334, 0.4532], ["In", 0.7809, 0.2526, 0.4681], ["In", 0.5361, 0.5197, 0.4507], ["In", 0.7799, 0.7554, 0.4496], ["P", 0.1165, 0.3778, 0.4145], ["As", 0.3751, 0.1275, 0.4092], ["P", 0.1352, 0.8518, 0.407], ["As", 0.3766, 0.6212, 0.4116], ["P", 0.6372, 0.3637, 0.4136], ["As", 0.8741, 0.1329, 0.4091], ["P", 0.6288, 0.8765, 0.413], ["As", 0.8891, 0.618, 0.4041], ["In", 0.0044, 0.2537, 0.364], ["In", 0.2467, 0.9942, 0.3652], ["In", 0.0064, 0.7505, 0.3608], ["In", 0.2449, 0.4971, 0.366], ["In", 0.5071, 0.2564, 0.3652], ["In", 0.7451, 0.0019, 0.365], ["In", 0.5033, 0.7523, 0.366], ["In", 0.7437, 0.4954, 0.3652], ["P", 0.125, 0.125, 0.3186], ["As", 0.375, 0.375, 0.3186], ["P", 0.125, 0.625, 0.3186], ["As", 0.375, 0.875, 0.3186], ["P", 0.625, 0.125, 0.3186], ["As", 0.875, 0.375, 0.3186], ["P", 0.625, 0.625, 0.3186], ["As", 0.875, 0.875, 0.3186], ["In", 0.004, 0.0, 0.2731], ["In", 0.246, 0.25, 0.2731], ["In", 0.004, 0.5, 0.2731], ["In", 0.246, 0.75, 0.2731], ["In", 0.504, 0.0, 0.2731], ["In", 0.746, 0.25, 0.2731], ["In", 0.504, 0.5, 0.2731], ["In", 0.746, 0.75, 0.2731], ["P", 0.125, 0.375, 0.2276], ["As", 0.375, 0.125, 0.2276], ["P", 0.125, 0.875, 0.2276], ["As", 0.375, 0.625, 0.2276], ["P", 0.625, 0.375, 0.2276], ["As", 0.875, 0.125, 0.2276], ["P", 0.625, 0.875, 0.2276], ["As", 0.875, 0.625, 0.2276], ["In", 0.004, 0.25, 0.1821], ["In", 0.246, 0.0, 0.1821], ["In", 0.004, 0.75, 0.1821], ["In", 0.246, 0.5, 0.1821], ["In", 0.504, 0.25, 0.1821], ["In", 0.746, 0.0, 0.1821], ["In", 0.504, 0.75, 0.1821], ["In", 0.746, 0.5, 0.1821], ["P", 0.125, 0.125, 0.1365], ["As", 0.375, 0.375, 0.1365], ["P", 0.125, 0.625, 0.1365], ["As", 0.375, 0.875, 0.1365], ["P", 0.625, 0.125, 0.1365], ["As", 0.875, 0.375, 0.1365], ["P", 0.625, 0.625, 0.1365], ["As", 0.875, 0.875, 0.1365], ["In", 0.001, 0.005, 0.0911], ["In", 0.2476, 0.2458, 0.0892], ["In", 0.9994, 0.5056, 0.0914], ["In", 0.2503, 0.7471, 0.0919], ["In", 0.4941, 0.0086, 0.0895], ["In", 0.7549, 0.2408, 0.0915], ["In", 0.5077, 0.498, 0.0928], ["In", 0.7418, 0.7515, 0.0904], ["P", 0.1119, 0.3717, 0.0462], ["As", 0.3569, 0.1136, 0.0396], ["P", 0.1066, 0.8567, 0.0521], ["As", 0.378, 0.617, 0.0449], ["P", 0.6322, 0.3721, 0.0498], ["As", 0.8852, 0.1312, 0.0395], ["P", 0.6095, 0.8683, 0.0441], ["As", 0.8767, 0.6349, 0.0428], ["In", 0.0159, 0.262, 0.9869], ["In", 0.182, 0.9689, 0.9962], ["In", 0.9875, 0.765, 0.9907], ["In", 0.2099, 0.5198, 0.008], ["In", 0.5022, 0.2518, 0.0084], ["In", 0.7234, 0.0142, 0.0084], ["In", 0.4895, 0.7447, 0.9949], ["In", 0.7755, 0.4724, 0.0074], ["O", 0.5018, 0.3487, 0.9545], ["Al", 0.1526, 0.9959, 0.752], ["O", 0.8082, 0.2639, 0.7719], ["O", 0.4983, 0.9295, 0.7747], ["O", 0.4778, 0.3197, 0.6612], ["O", 0.1527, 0.3124, 0.9409], ["O", 0.848, 0.1607, 0.6118], ["Al", 0.2023, 0.1745, 0.9379], ["O", 0.9529, 0.6337, 0.6705], ["Al", 0.1647, 0.6163, 0.8564], ["Al", 0.1363, 0.3384, 0.5458], ["O", 0.2345, 0.0248, 0.5436], ["Al", 0.4276, 0.0599, 0.9054], ["Al", 0.5567, 0.0491, 0.6118], ["O", 0.8892, 0.8436, 0.8251], ["Al", 0.517, 0.4392, 0.6335], ["Al", 0.1952, 0.7148, 0.6113], ["O", 0.5474, 0.3811, 0.8836], ["Al", 0.4001, 0.6923, 0.8441], ["Al", 0.9955, 0.6609, 0.5395], ["O", 0.7305, 0.2892, 0.6767], ["O", 0.1298, 0.525, 0.7232], ["Al", 0.6332, 0.4045, 0.9271], ["Al", 0.2257, 0.4495, 0.749], ["O", 0.3644, 0.746, 0.7384], ["Al", 0.5078, 0.0361, 0.7345], ["O", 0.3587, 0.8324, 0.6595], ["O", 0.0703, 0.2861, 0.8506], ["O", 0.906, 0.4615, 0.8242], ["O", 0.931, 0.2249, 0.9191], ["O", 0.1215, 0.9185, 0.8569], ["Al", 0.8931, 0.9129, 0.5247], ["O", 0.3271, 0.6651, 0.5169], ["O", 0.6074, 0.1486, 0.7345], ["O", 0.7997, 0.6414, 0.8113], ["O", 0.8367, 0.7766, 0.9489], ["Al", 0.6389, 0.6372, 0.7957], ["O", 0.8883, 0.8861, 0.4722], ["O", 0.2093, 0.4214, 0.8023], ["O", 0.8917, 0.626, 0.5013], ["Al", 0.2754, 0.9931, 0.68], ["O", 0.2559, 0.4393, 0.5457], ["O", 0.4864, 0.6416, 0.8059], ["O", 0.3106, 0.576, 0.8472], ["Al", 0.2099, 0.4191, 0.9128], ["Al", 0.3245, 0.4307, 0.8351], ["O", 0.6888, 0.5299, 0.9537], ["Al", 0.936, 0.6024, 0.7897], ["Al", 0.4998, 0.8716, 0.672], ["O", 0.0376, 0.9078, 0.96], ["Al", 0.1283, 0.1156, 0.528], ["Al", 0.7745, 0.5379, 0.5012], ["O", 0.1153, 0.6143, 0.4989], ["Al", 0.9117, 0.8488, 0.7709], ["Al", 0.3543, 0.8586, 0.9158], ["O", 0.5647, 0.7282, 0.6626], ["O", 0.6079, 0.7415, 0.9465], ["Al", 0.4678, 0.1339, 0.5481], ["Al", 0.0351, 0.8881, 0.5851], ["Al", 0.7681, 0.143, 0.6541], ["O", 0.9342, 0.7138, 0.7529], ["Al", 0.7605, 0.4244, 0.6597], ["Al", 0.9851, 0.956, 0.8371], ["Al", 0.2315, 0.6694, 0.9423], ["O", 0.1449, 0.1348, 0.9846], ["Al", 0.2885, 0.9704, 0.5923], ["O", 0.2379, 0.9371, 0.9356], ["O", 0.6567, 0.501, 0.822], ["O", 0.7611, 0.9491, 0.5385], ["Al", 0.2547, 0.9235, 0.8366], ["Al", 0.9918, 0.4857, 0.5992], ["O", 0.8023, 0.0295, 0.6832], ["O", 0.9121, 0.6043, 0.5811], ["O", 0.0605, 0.2118, 0.5627], ["Al", 0.5765, 0.3823, 0.8322], ["O", 0.9506, 0.8468, 0.6235], ["O", 0.0989, 0.0889, 0.4759], ["Al", 0.0657, 0.4253, 0.828], ["O", 0.7435, 0.5481, 0.6914], ["O", 0.1748, 0.8533, 0.5949], ["O", 0.6083, 0.1088, 0.5657], ["O", 0.2003, 0.2468, 0.5114], ["Al", 0.4431, 0.2902, 0.9094], ["Al", 0.422, 0.406, 0.7067], ["O", 0.405, 0.1529, 0.7606], ["O", 0.6002, 0.1224, 0.9862], ["O", 0.4578, 0.7685, 0.8839], ["O", 0.3624, 0.513, 0.742], ["O", 0.3454, 0.1721, 0.925], ["O", 0.8328, 0.1743, 0.5268], ["Al", 0.4912, 0.2648, 0.7739], ["O", 0.6559, 0.4804, 0.6258], ["O", 0.1601, 0.1484, 0.7799], ["O", 0.6029, 0.9177, 0.7091], ["O", 0.2111, 0.0892, 0.7134], ["O", 0.4711, 0.4637, 0.5847], ["O", 0.3122, 0.6482, 0.5916], ["O", 0.2017, 0.8884, 0.7139], ["O", 0.6576, 0.1259, 0.4823], ["O", 0.3727, 0.8698, 0.5597], ["Al", 0.7014, 0.17, 0.7795], ["Al", 0.9253, 0.152, 0.5689], ["O", 0.1966, 0.7158, 0.8938], ["Al", 0.3997, 0.4006, 0.5423], ["Al", 0.8401, 0.3327, 0.9257], ["Al", 0.7504, 0.9077, 0.7021], ["O", 0.746, 0.6968, 0.6129], ["Al", 0.8236, 0.9087, 0.9195], ["O", 0.7088, 0.2763, 0.9392], ["Al", 0.6534, 0.1398, 0.937], ["Al", 0.0504, 0.2106, 0.8037], ["O", 0.8589, 0.445, 0.6218], ["O", 0.321, 0.7951, 0.8203], ["O", 0.8868, 0.5132, 0.7486], ["Al", 0.5888, 0.2439, 0.6895], ["Al", 0.3359, 0.9473, 0.5154], ["Al", 0.0895, 0.569, 0.6757], ["O", 0.1127, 0.6435, 0.5744], ["O", 0.7665, 0.6481, 0.8833], ["Al", 0.3939, 0.7279, 0.5593], ["O", 0.4848, 0.9376, 0.9291], ["O", 0.2305, 0.0309, 0.6338], ["Al", 0.442, 0.6274, 0.7547], ["O", 0.3249, 0.3635, 0.8838], ["O", 0.3495, 0.7534, 0.955], ["O", 0.8935, 0.389, 0.9715], ["O", 0.0254, 0.9434, 0.7766], ["O", 0.2906, 0.3279, 0.7261], ["O", 0.9415, 0.9524, 0.8916], ["O", 0.8376, 0.4161, 0.4814], ["O", 0.1833, 0.6848, 0.6644], ["O", 0.6142, 0.1323, 0.6506], ["O", 0.4897, 0.521, 0.678], ["O", 0.977, 0.1065, 0.8336], ["O", 0.0929, 0.4784, 0.6356], ["O", 0.4458, 0.0405, 0.5076], ["Al", 0.7144, 0.0831, 0.5302], ["Al", 0.874, 0.7401, 0.6414], ["Al", 0.2672, 0.1896, 0.7446], ["O", 0.6751, 0.6142, 0.4726], ["O", 0.9893, 0.0126, 0.554], ["O", 0.3514, 0.9724, 0.872], ["O", 0.7726, 0.4217, 0.891], ["Al", 0.0131, 0.1781, 0.8802], ["O", 0.4216, 0.0031, 0.6934], ["Al", 0.5599, 0.549, 0.5532], ["Al", 0.5758, 0.8346, 0.9068], ["Al", 0.7769, 0.5545, 0.5955], ["O", 0.8006, 0.7711, 0.6879], ["O", 0.7795, 0.8891, 0.7545], ["Al", 0.6522, 0.9112, 0.784], ["O", 0.653, 0.7833, 0.8124], ["O", 0.6888, 0.0409, 0.8015], ["O", 0.1274, 0.6617, 0.98], ["O", 0.3122, 0.8794, 0.4717], ["O", 0.2658, 0.9615, 0.7852], ["Al", 0.2693, 0.7707, 0.6946], ["Al", 0.8606, 0.6343, 0.7126], ["Al", 0.8853, 0.3828, 0.774], ["O", 0.432, 0.2659, 0.5373], ["O", 0.5378, 0.6907, 0.571], ["Al", 0.6075, 0.6091, 0.6896], ["O", 0.983, 0.8079, 0.5426], ["O", 0.0304, 0.4334, 0.551], ["O", 0.5887, 0.6316, 0.7429], ["Al", 0.6127, 0.7603, 0.6129], ["Al", 0.0914, 0.9513, 0.9116], ["O", 0.2612, 0.5233, 0.9454], ["O", 0.7467, 0.0205, 0.9419], ["O", 0.1235, 0.4846, 0.8767], ["O", 0.0654, 0.6004, 0.8169], ["Al", 0.3685, 0.8598, 0.7741], ["Al", 0.786, 0.5222, 0.8515], ["Al", 0.7336, 0.6683, 0.9356], ["O", 0.0231, 0.3388, 0.7795], ["O", 0.5335, 0.3423, 0.732], ["Al", 0.7726, 0.7659, 0.8456], ["O", 0.7118, 0.8587, 0.8858], ["O", 0.4887, 0.4901, 0.5113], ["O", 0.5391, 0.1554, 0.9018], ["O", 0.4193, 0.0639, 0.5928], ["O", 0.5738, 0.9036, 0.6229], ["Al", 0.2222, 0.5865, 0.544], ["O", 0.1177, 0.1, 0.9037], ["O", 0.6062, 0.2561, 0.8077], ["O", 0.4396, 0.3746, 0.8096], ["O", 0.7048, 0.528, 0.549]]}, "definitions": "The barrier for holes is the channel's valence edge less the insulator's, and that for electrons is the insulator's conduction edge less the channel's. By our own rule, the glass's valence edge passes over one filled level for every 20 anions, which in oxides usually puts it 0.2 to 0.7 eV under the highest, and with nitrogen can put it further. Its conduction edge passes over up to as many empty levels that are spread over fewer than ten atoms.", "run_times": ["r²SCAN and HSE06 on the channel's crystal in our DFT code (8 atoms): 118 s on 16 vCPUs (AMD EPYC).", "melt, quench and vibrations of the glass with PET-MAD, 6 runs (125 atoms): 1,840 to 2,189 s each on 4 vCPUs (Intel Xeon).", "r²SCAN relaxation of the glass in our DFT code, 6 runs (125 atoms): 111 to 282 s each on 16 vCPUs (AMD EPYC, Intel Xeon).", "levels of the glass in our DFT code, once with HSE06 and twice with dielectric-dependent PBE0, 6 runs (125 atoms): 141 to 354 s each on 16 vCPUs (AMD EPYC, Intel Xeon).", "melt and quench of the insulator on the channel with PET-MAD, 10 runs (275 atoms): 788 to 2,687 s each on 16 vCPUs (AMD EPYC, Intel Xeon).", "r²SCAN relaxation of the stack in our DFT code, 10 runs (275 atoms): 160 to 617 s each on 16 vCPUs (AMD EPYC, Intel Xeon)."]}